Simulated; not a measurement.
{"step": "CHNH2* → CHNH* + H*", "face": "tetragonal WSi₂(112)", "about": "Part of a network of reactions for the thermal atomic layer deposition of WSi2 on itself. The slab was cut from the crystal at rev-vdW-DF2's lattice (a = 3.226, c = 7.858 Å), and is 8.4 Å thick, with its lowest 57% of atoms held and Si outermost. In rev-vdW-DF2 it had the lowest surface energy of 19 endings of 9 low-index faces that aren't polar, each in its smallest cell, at chemical potentials midway between those of the film's equilibria with its two neighbouring solids. In rev-vdW-DF2's tests of this slab with Cl, CO and an adatom, a finer k-mesh than the energies' moved an energy of adsorption by up to 0.005 eV (0.3%), a wider cell (where the site was the same) by 0.04 eV (2.4%), and more held layers by 0.09 eV (5.5%), where the percentages are of those energies' mean size. Its outer atoms shift off their symmetric places, in patterns that lie within 0.02 eV a cell of one another. The film is taken to be this form of the crystal, though it may grow in another, or be amorphous.", "method": "Plane-wave PAW DFT in our DFT code. rev-vdW-DF2 made the structures and vibrations, from starts that learned potentials proposed, and r²SCAN+rVV10, optB88-vdW and RPBE are single points on those structures. optB88-vdW is close kin to rev-vdW-DF2, so their agreement shows little, and RPBE has no dispersion, so it binds large fragments too weakly. A star marks what is adsorbed. Each fragment is alone in its cell on a clean face, where a film that grows is crowded and rough. Energies are electronic, with no zero-point energy unless they say so. The slab is W24Si60, with its lowest 48 atoms held, in a cell of 1.24 nm² by 25 Å, with a dipole correction. Its k-mesh is 2×2 shifted for structures and 3×3 for energies, which are extrapolated from a Gaussian smearing of 0.2 eV. Each energy had a search for lower electronic states. rev-vdW-DF2's also tested for a magnet, and the other methods have spin only where it found one. Wavenumbers are with the slab held still, so by the reduced mass the stretch of a bond to one of its atoms is too low, by up to about half where that atom is much the lighter. Reactants and products are each at their lowest found, and apart, from runs that aren't among those timed here. Atoms count as bonded within 1.22 times the sum of their covalent radii plus 0.1 Å, and hollows of different stacking aren't told apart.", "search": "The learned potential PET-MAD began 18 scans and 40 guesses with the bonds half made, and refined the lowest, which it also tried at 24 other places. Another learned potential climbed from 32 copies of the lowest tops. DFT tried 3 of the lowest paths, and a lower one may exist. Moves between sites and conformers are taken to be faster than the step. One calculator jumped between all these structures, which is the likely cause of any warning on its trajectory's energy.", "known_errors": ["Against 15 barriers of small molecules on Ru, Rh, Ir and NiAl, derived from measurements (three are those of functionals that match molecular beams, one of them RPBE), the mean absolute error was 0.41 eV (46% of the mean size) in rev-vdW-DF2, 0.50 (55%) in r²SCAN+rVV10, 0.35 (39%) in optB88-vdW and 0.16 (18%) in RPBE. On average rev-vdW-DF2 put the 7 from the gas 0.56 eV (77%) too low, the 5 splittings on the surface 0.29 eV (31%) too low and the 3 recombinations 0.28 eV (22%) too high. In rev-vdW-DF2, 29 differences between them of over 0.2 eV (0.87 on average) were 58% off, and 86% had the right sign. So rev-vdW-DF2 missed our pass mark (0.2 eV and 25%, with differences under 50% off and 85% right in sign). RPBE met it. Trends between faces are barely tested. No measured case had a halogen, a precursor or a large ligand, or was on Mo or a silicide.", "A random 162 steps were searched again on PET-MAD alone, about three times as hard and from another seed. In rev-vdW-DF2 its top was over 0.1 eV lower (about 14% of a typical barrier) in 24, and that much higher in 11. Only 10 of the lower ones were converged saddles that lead to the products, and those were at most 0.5 eV lower.", "As a test of the program alone, VASP made r²SCAN+rVV10 single points on the same structures for 1099 steps of smaller fragments without spin. Its barriers differed from our DFT code's by a mean 0.004 eV (0.6% of their mean size), and by at most 0.03."], "outcome": "The top is a saddle that was converged on DFT's forces, with a negative curvature along its mode. DFT relaxations from its two sides gave the structures before and after it. Those could stop at 0.05 eV/Å, so either may be a shelf and no true minimum.", "top_above_the_reactants_eV": {"rev-vdW-DF2": 0.92, "r²SCAN+rVV10": 0.95, "optB88-vdW": 0.93, "RPBE": 0.79, "range": "0.16 eV, 18% of their mean size (0.03 eV without RPBE)"}, "reaction_energy_eV": {"rev-vdW-DF2": -0.33, "r²SCAN+rVV10": -0.41, "optB88-vdW": -0.35, "RPBE": -0.32, "range": "0.09 eV, 26% of their mean size (0.08 eV without RPBE)", "signs": "agree"}, "rates": {"about": "By transition-state theory, at kT/h over the highest in free energy of the top and the two sides, with no tunnelling, diffusion or count of equivalent paths. Where two fragments meet, a constant is per site, and is to be multiplied by both coverages. The adsorbate's atoms vibrate harmonically on a rigid slab, with imaginary modes and those under 50 cm⁻¹ raised to that, which understates the entropy of what is loosely bound.", "°C": [200, 300, 400], "forward": {"rev-vdW-DF2_zero_point_change_to_the_top_eV": -0.2, "rev-vdW-DF2_prefactor_over_the_top_at_300_°C_per_s": "2.9e+13", "log10_rate_constant_per_s": {"rev-vdW-DF2": [5.7, 7.1, 8.1], "r²SCAN+rVV10": [5.4, 6.9, 7.9], "optB88-vdW": [5.7, 7.1, 8.1], "RPBE": [7.1, 8.3, 9.1], "range": [1.7, 1.4, 1.2], "range_without_RPBE": [0.3, 0.2, 0.2]}}, "backward": {"rev-vdW-DF2_zero_point_change_to_the_top_eV": -0.09, "rev-vdW-DF2_prefactor_over_the_top_at_300_°C_per_s": "3.1e+13", "log10_rate_constant_per_s": {"rev-vdW-DF2": [1.1, 3.3, 4.9], "r²SCAN+rVV10": [-0.1, 2.3, 4.0], "optB88-vdW": [0.7, 3.0, 4.6], "RPBE": [2.5, 4.5, 5.9], "range": [2.6, 2.2, 1.9], "range_without_RPBE": [1.2, 1.0, 0.9]}}}, "in_rev-vdW-DF2": {"apart": {"CHNH2*": "C to 2 Si", "CHNH*": "C to 1 Si and 1 W; N to 1 Si", "H*": "H to 1 Si"}, "along_the_path": {"before": {"eV_against_the_top_on_the_structures_mesh": -0.88, "parting_N3–H5_Å": 1.02, "bonded": "C to 2 Si"}, "top": {"eV_against_the_top_on_the_structures_mesh": 0.0, "parting_N3–H5_Å": 1.45, "bonded": "C to 1 Si; H to 1 W"}, "after": {"eV_against_the_top_on_the_structures_mesh": -0.42, "parting_N3–H5_Å": 2.38, "bonded": "C to 1 Si; H to 1 W"}}, "at_the_top": {"bonds_to_the_slab_Å": {"C1–Si(s)": [1.91], "H5–W(s)": [2.05]}, "own_bonds_Å": {"C1–H2": 1.1, "C1–N3": 1.28, "N3–H4": 1.03}, "bader_charge_e": -0.53, "bader_charges_e": {"C1": 0.06, "H2": 0.06, "N3": -1.1, "H4": 0.37, "H5": 0.08}, "work_function_eV": {"clean": 4.63, "with_it": 3.92}, "d_band_centre_of_the_bonded_atoms_when_clean_eV": -0.31, "largest_move_of_a_slab_atom_Å": 0.13, "wavenumbers_cm-1": "1234i 48 170 207 387 540 576 753 986 1015 1100 1281 1530 3004 3305", "structure_Å": "C1 0.00 0.00 1.91; H2 -0.47 -0.62 2.68; N3 0.74 1.01 2.19; H4 0.92 1.26 3.17; H5 1.13 1.48 0.87; Si(s) -0.12 -0.24 0.02; W(s) 1.25 1.56 -1.17"}}, "doubts": ["Some of these results are doubtful; see the notes after them."], "notes_on_the_results": {"doubts": ["CHNH2* moves distant atoms of the slab by up to 0.44 Å, so its energy may include a change of the face itself."]}, "run_times": ["a search for a fragment's poses with the learned potential PET-MAD (89 atoms): 127 s on 16 vCPUs (AMD EPYC).", "a search for a step's saddles with the learned potential PET-MAD (89 atoms): 429 s on 16 vCPUs (AMD EPYC).", "rev-vdW-DF2 search for a saddle and its ends in our DFT code, with the learned potential PET-MAD choosing the steps (89 atoms): 1,580 s on 16 vCPUs (Intel Xeon).", "rev-vdW-DF2 relaxation of a slab in our DFT code (84 atoms): 26 s on 16 vCPUs (AMD EPYC).", "rev-vdW-DF2 single point on a slab in our DFT code, with a search for lower electronic states, 3 runs (84 to 89 atoms): 16 to 559 s each on 16 vCPUs (AMD EPYC, Intel Xeon).", "r²SCAN+rVV10 single point on a slab in our DFT code, with a search for lower electronic states, 2 runs (84 to 89 atoms): 82 to 252 s each on 16 vCPUs (AMD EPYC, Intel Xeon).", "optB88-vdW single point on a slab in our DFT code, with a search for lower electronic states, 2 runs (84 to 89 atoms): 29 to 67 s each on 16 vCPUs (AMD EPYC, Intel Xeon).", "RPBE single point on a slab in our DFT code, with a search for lower electronic states, 2 runs (84 to 89 atoms): 19 to 89 s each on 16 vCPUs (AMD EPYC, Intel Xeon).", "searches for saddles and their ends with a learned potential, and not DFT (89 atoms): 26 s on one shared H100.", "rev-vdW-DF2 force constants of an adsorbate by finite differences in our DFT code (89 atoms): 599 s on 16 vCPUs (AMD EPYC)."]}